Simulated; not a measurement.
{"subject": "Diffusion of Nb along the coincidence interface of Ir(111) with O-terminated α-quartz SiO2(0001)", "series": ["Solutes and the host's own atoms diffusing along the coincidence interface of Ir(111) with O-terminated α-quartz SiO2(0001), in which the moving element changes", "Diffusion of Nb along interfaces of Ir (fcc), in which the liner or cap changes"], "method": "Plane-wave PAW r²SCAN, at a cutoff of 570 eV, with no spin–orbit coupling, zero-point energy, tunnelling or entropy. The periodic cell has 146 sites and one defect, 9.8 Å from its images. Its size is fixed, as are the atoms at its second interface, 12.7 Å away through the Ir and 11.2 Å on the other side. The perfect crystal's cell has 108 sites, and meshes that are about as dense. A learned potential proposed the defect's forms and the hops between them, some of several atoms at once, from 4.5 Å into the Ir, where heights are negative, to 1.0 Å beyond the interface. The guest wasn't tried on the sites of the SiO2 or inside that, where it may lie lower. An optimiser of ours then relaxed on r²SCAN's forces the forms that might be lowest, and the forms and saddles of the lowest routes, aiming at 0.03 eV/Å, on 6 k-points and with a Gaussian smearing of 0.25 eV. Those runs had no spin. It passed by those of the host's hops that the potential, corrected by the case's DFT results, put about 0.3 eV or more under their route's top. For some lesser hop it found only a path that stays under the route's top, and no saddle. Hops in which atoms pass from site to site in a ring round the cell were left out. Each relaxed hop was traced from end to end, in steps that move no atom by more than about 1 Å, so a short one may have no points but its ends and its top. No frequencies were calculated. Each energy is a single point on 31 k-points, with a search for lower electronic states, extrapolated from a smearing of 0.15 eV. There the program solves a few k-points and interpolates to the rest, and the search's trials take a coarser mesh. The other methods are such single points on r²SCAN's deciding structures, on 31 k-points, scaled to their own volume of Ir: PBEsol (510 eV, lengths × 0.9959) and RPBE (510 eV, lengths × 1.011). Lengths, charges and moments are r²SCAN's. A route is a chain of hops that carries Nb on without end, at least partly along the named direction, and its migration barrier is its highest point over that defect's lowest form. A guest and its vacancy or extra atom travel together, within about half the cell's width, so routes on which they part are left out. Each activation energy counts from the lowest state in its own cell, so where the interface binds the mover it can have a higher one than the crystal and still carry more. An activation energy adds the cost of forming that defect from the lowest state of Nb in the same cell, with the host's atoms taken from or given to the perfect crystal.", "known_errors": "In random cases without a gap, a second search, twice as hard and on another potential, changed the easiest direction's value by 0.03 eV on average (2% of the mean value), and by over 0.1 eV in 4 of 32, and the other direction's by 0.02 eV on average (1% of the mean value), and by over 0.1 eV in 3 of 32. In tests, mostly of metals' grain boundaries, a new search in a cell of about twice the area changed the easiest direction's value by 0.15 eV on average (8% of the mean value), and by over 0.1 eV in 7 of 12, and the other direction's by 0.13 eV on average (6% of the mean value), and by over 0.1 eV in 3 of 11. One ordered boundary or interface at 0 K isn't a real one, which is more disordered and has many routes.", "lab_check": "This sort missed its lab check, of activation energies along wires' interfaces. Differences between liners or caps were off by 0.39 eV, or 128% of their measured size. Real liners and caps are often amorphous, and ours are crystals.", "clean_interface": {"method": "r²SCAN", "surface_cells_of_wire_and_partner": [13, 4], "angle_between_their_shortest_lattice_vectors_deg": 13.9, "wire_strain_percent": 0, "partner_principal_strains_percent": [-0.4, -0.4], "wire_thickness_A": 12.7, "partner_thickness_A": 11.1, "wire_atoms_in_a_full_layer": 13, "wire_atoms_added_at_the_interface": 0, "wires_outer_layers": [{"atoms": 13, "spacing_from_the_partners_first_layer_A": 1.86}], "pairs_across_the_interface": {"Ir-O": {"shortest_A": 1.94, "within_2.48_A": {"pairs_per_nm2": 14.4, "mean_A": 2.1}}, "Ir-Si": {"shortest_A": 3.01, "within_3.02_A": {"pairs_per_nm2": 1.2, "mean_A": 3.01}}}, "work_of_parting_one_layer_within_the_wire_J_m2": 5.17, "partner": "Every layer of it has distorted, by 0.25 to 0.74 Å.", "found_by": "learned potentials' searches over translations and the number of the wire's atoms, with the lowest forms relaxed in r²SCAN. The orientation and termination were chosen, and the interface was kept sharp."}, "doubts": ["Some of these results are doubtful; see the notes after them."], "in_the_perfect_crystal": [{"defect": "Nb on a site", "searched": {"PET-MAD": {"starts": 5, "forms": 1}, "r²SCAN": {"forms": 1}}, "forms": [{"form": "A", "Nb": {"neighbours_A": {"Ir": [2.72, 2.72, 2.72, 2.72, 2.72, 2.72, 2.72, 2.72, 2.72, 2.72, 2.72, 2.72]}, "next_atom_beyond_those_A": 3.84, "Voronoi_volume_A3": 14.2, "from_the_nearest_Ir_site_A": 0.0, "Bader_charge_e": 1.64}, "over_the_lowest_form_eV": {"r²SCAN": 0.0}}], "lowest_form_over_the_lowest_state_of_Nb_here_eV": {"r²SCAN": 0.0, "PBEsol": 0.0, "RPBE": 0.0}}, {"defect": "Nb in place of Ir, with one Ir vacancy", "searched": {"PET-MAD": {"starts": 20, "forms": 5, "paths": 14}, "r²SCAN": {"forms": 3, "paths": 2, "further_tops_looked_at": 2}}, "forms": [{"form": "A", "Nb": {"neighbours_A": {"Ir": [2.7, 2.7, 2.7, 2.7, 2.72, 2.72, 2.73, 2.74, 2.74, 2.74, 2.74, 2.78]}, "next_atom_beyond_those_A": 3.81, "Voronoi_volume_A3": 14.3, "from_the_nearest_Ir_site_A": 0.05, "Bader_charge_e": 1.65}, "emptiest_Ir_site_before_it_was_emptied": {"neighbours_A": {"Ir": [2.72, 2.72, 2.72, 2.72, 2.72, 2.72, 2.72, 2.72, 2.72, 2.72, 2.72, 2.72]}, "next_atom_beyond_those_A": 3.84, "Voronoi_volume_A3": 14.2}, "nearest_atom_to_that_site_now_A": 2.66, "Nb_to_that_A": 5.39, "over_the_lowest_form_eV": {"r²SCAN": 0.0}}, {"form": "B", "Nb": {"neighbours_A": {"Ir": [2.67, 2.67, 2.67, 2.67, 2.71, 2.71, 2.77, 2.77, 2.77, 2.77, 2.79]}, "next_atom_beyond_those_A": 3.73, "Voronoi_volume_A3": 15.5, "from_the_nearest_Ir_site_A": 0.1, "Bader_charge_e": 1.64}, "emptiest_Ir_site_before_it_was_emptied": {"neighbours_A": {"Ir": [2.72, 2.72, 2.72, 2.72, 2.72, 2.72, 2.72, 2.72, 2.72, 2.72, 2.72, 2.72]}, "next_atom_beyond_those_A": 3.84, "Voronoi_volume_A3": 14.2}, "nearest_atom_to_that_site_now_A": 2.62, "Nb_to_that_A": 2.62, "over_the_lowest_form_eV": {"r²SCAN": 0.23}}, {"form": "C", "Nb": {"neighbours_A": {"Ir": [2.72, 2.72, 2.72, 2.72, 2.72, 2.72, 2.72, 2.72, 2.72, 2.72, 2.74, 2.74]}, "next_atom_beyond_those_A": 3.84, "Voronoi_volume_A3": 14.3, "from_the_nearest_Ir_site_A": 0.0, "Bader_charge_e": 1.63}, "emptiest_Ir_site_before_it_was_emptied": {"neighbours_A": {"Ir": [2.72, 2.72, 2.72, 2.72, 2.72, 2.72, 2.72, 2.72, 2.72, 2.72, 2.72, 2.72]}, "next_atom_beyond_those_A": 3.84, "Voronoi_volume_A3": 14.2}, "nearest_atom_to_that_site_now_A": 2.67, "Nb_to_that_A": 4.71, "over_the_lowest_form_eV": {"r²SCAN": 0.23}}], "lowest_form_over_the_lowest_state_of_Nb_here_eV": {"r²SCAN": 1.54, "PBEsol": 1.79, "RPBE": 1.47}, "main_hops": [{"hop": 1, "between_forms": ["B", "B"], "atoms_that_move_A": [["Nb", 2.51]], "Nb_at_the_top": {"neighbours_A": {"Ir": [2.48, 2.48, 2.49, 2.49, 2.96, 2.96, 2.96, 2.96]}, "next_atom_beyond_those_A": 3.57, "Voronoi_volume_A3": 17.9, "Bader_charge_e": 1.65}, "top_over_its_two_ends_eV": {"r²SCAN": [2.2, 2.2]}, "top_over_the_lowest_form_eV": {"r²SCAN": 2.43}}, {"hop": 2, "between_forms": ["B", "C"], "atoms_that_move_A": [["Ir", 2.65]], "Ir_at_the_top": {"neighbours_A": {"Ir": [2.48, 2.49, 2.49, 2.51, 2.86, 2.91, 2.92, 2.97]}, "next_atom_beyond_those_A": 3.52, "Voronoi_volume_A3": 17.8, "Bader_charge_e": 0.06}, "top_over_its_two_ends_eV": {"r²SCAN": [2.59, 2.58]}, "top_over_the_lowest_form_eV": {"r²SCAN": 2.81}}], "lowest_route_in_any_direction": {"hops_in_a_repeat": 7, "repeat_A": 2.72, "highest_hop": 2, "migration_barrier_eV": {"r²SCAN": 2.81, "PBEsol": 2.93, "RPBE": 2.63}}}, {"defect": "Nb as an interstitial, or on a site beside an interstitial Ir atom", "not_calculated": "The learned potential put this defect's forms, and any routes that it found, over 1 eV above another's."}], "at_the_interface": [{"defect": "Nb on a site", "searched": {"PET-MAD": {"starts": 42, "forms": 26}, "r²SCAN": {"forms": 2}}, "forms": [{"form": "A", "Nb": {"height_A": -0.32, "neighbours_A": {"O": [1.91, 2.08]}, "next_atom_beyond_those_A": 2.72, "Voronoi_volume_A3": 14.0, "from_the_nearest_Ir_site_A": 0.35, "Bader_charge_e": 2.02}, "over_the_lowest_form_eV": {"r²SCAN": 0.0}}], "lowest_form_over_the_lowest_state_of_Nb_here_eV": {"r²SCAN": 0.2, "PBEsol": 0.0, "RPBE": 0.0}}, {"defect": "Nb in place of Ir, with one Ir vacancy", "searched": {"PET-MAD": {"starts": 292, "forms": 307, "paths": 281}, "r²SCAN": {"forms": 28, "paths": 6, "further_tops_looked_at": 17}}, "forms": [{"form": "A", "Nb": {"height_A": -0.39, "neighbours_A": {"O": [1.9, 2.02]}, "next_atom_beyond_those_A": 2.69, "Voronoi_volume_A3": 14.0, "from_the_nearest_Ir_site_A": 0.3, "Bader_charge_e": 2.05}, "emptiest_Ir_site_before_it_was_emptied": {"height_A": -1.0, "neighbours_A": {"O": [2.06]}, "next_atom_beyond_those_A": 2.62, "Voronoi_volume_A3": 13.9}, "nearest_atom_to_that_site_now_A": 2.16, "Nb_to_that_A": 2.86, "host_atoms_well_off_their_sites": 1, "over_the_lowest_form_eV": {"r²SCAN": 0.0}}, {"form": "B", "Nb": {"height_A": -0.43, "neighbours_A": {"O": [1.9, 2.08]}, "next_atom_beyond_those_A": 2.72, "Voronoi_volume_A3": 14.5, "from_the_nearest_Ir_site_A": 0.27, "Bader_charge_e": 2.01}, "emptiest_Ir_site_before_it_was_emptied": {"height_A": -0.96, "neighbours_A": {"O": [2.18]}, "next_atom_beyond_those_A": 2.65, "Voronoi_volume_A3": 14.3}, "nearest_atom_to_that_site_now_A": 2.61, "Nb_to_that_A": 2.66, "over_the_lowest_form_eV": {"r²SCAN": 0.04}}, {"form": "C", "Nb": {"height_A": -0.42, "neighbours_A": {"O": [1.9, 2.06]}, "next_atom_beyond_those_A": 2.7, "Voronoi_volume_A3": 14.6, "from_the_nearest_Ir_site_A": 0.27, "Bader_charge_e": 2.02}, "emptiest_Ir_site_before_it_was_emptied": {"height_A": -0.95, "neighbours_A": {"O": [2.15]}, "next_atom_beyond_those_A": 2.64, "Voronoi_volume_A3": 14.3}, "nearest_atom_to_that_site_now_A": 2.6, "Nb_to_that_A": 2.6, "over_the_lowest_form_eV": {"r²SCAN": 0.07}}, {"form": "D", "Nb": {"height_A": -0.49, "neighbours_A": {"O": [2.09, 2.2, 2.33]}, "next_atom_beyond_those_A": 2.7, "Voronoi_volume_A3": 14.2, "from_the_nearest_Ir_site_A": 0.5, "Bader_charge_e": 1.96}, "emptiest_Ir_site_before_it_was_emptied": {"height_A": -0.95, "neighbours_A": {"O": [2.15]}, "next_atom_beyond_those_A": 2.64, "Voronoi_volume_A3": 14.3}, "nearest_atom_to_that_site_now_A": 2.42, "Nb_to_that_A": 2.79, "host_atoms_well_off_their_sites": 1, "over_the_lowest_form_eV": {"r²SCAN": 0.65}}, {"form": "E", "Nb": {"height_A": 0.31, "neighbours_A": {"O": [2.09, 2.15, 2.19, 2.22, 2.35]}, "next_atom_beyond_those_A": 2.66, "Voronoi_volume_A3": 12.6, "from_the_nearest_Ir_site_A": 1.38, "Bader_charge_e": 2.17}, "emptiest_Ir_site_before_it_was_emptied": {"height_A": -1.0, "neighbours_A": {"O": [2.06]}, "next_atom_beyond_those_A": 2.62, "Voronoi_volume_A3": 13.9}, "nearest_atom_to_that_site_now_A": 1.96, "Nb_to_that_A": 3.41, "over_the_lowest_form_eV": {"r²SCAN": 0.95}}, {"form": "F", "Nb": {"height_A": -0.47, "neighbours_A": {"O": [1.92, 2.18]}, "next_atom_beyond_those_A": 2.63, "Voronoi_volume_A3": 14.7, "from_the_nearest_Ir_site_A": 0.52, "Bader_charge_e": 1.98}, "emptiest_Ir_site_before_it_was_emptied": {"height_A": -0.67, "neighbours_A": {"O": [2.12, 2.17]}, "next_atom_beyond_those_A": 2.66, "Voronoi_volume_A3": 13.6}, "nearest_atom_to_that_site_now_A": 2.24, "Nb_to_that_A": 2.68, "host_atoms_well_off_their_sites": 2, "over_the_lowest_form_eV": {"r²SCAN": 1.57}}], "lowest_form_over_the_lowest_state_of_Nb_here_eV": {"r²SCAN": 0.62, "PBEsol": 0.5, "RPBE": 0.27}, "main_hops": [{"hop": 1, "between_forms": ["F", "C"], "atoms_that_move_A": [["Nb", 2.57], ["O", 1.01]], "Nb_at_the_top": {"height_A": -0.62, "neighbours_A": {"O": [1.87]}, "next_atom_beyond_those_A": 2.48, "Voronoi_volume_A3": 17.8, "Bader_charge_e": 1.89}, "top_over_its_two_ends_eV": {"r²SCAN": [1.32, 2.81]}, "top_over_the_lowest_form_eV": {"r²SCAN": 2.89}}, {"hop": 2, "between_forms": ["E", "D"], "atoms_that_move_A": [["Ir", 2.71], ["O", 1.12], ["O", 0.89], ["Nb", 0.88], ["O", 0.85], ["Si", 0.8]], "Nb_at_the_top": {"height_A": 0.26, "neighbours_A": {"O": [2.03, 2.06, 2.16, 2.24]}, "next_atom_beyond_those_A": 2.76, "Voronoi_volume_A3": 12.9, "Bader_charge_e": 2.15}, "top": "A saddle that converged only to 0.05 eV/Å.", "top_over_its_two_ends_eV": {"r²SCAN": [2.35, 2.64]}, "top_over_the_lowest_form_eV": {"r²SCAN": 3.29}}], "lowest_route_along_[-101]": {"highest_hop": 2, "migration_barrier_eV": {"r²SCAN": 3.29, "PBEsol": 3.36, "RPBE": 3.3}}, "lowest_route_along_[1-21]": {"highest_hop": 2, "migration_barrier_eV": {"r²SCAN": 3.29, "PBEsol": 3.36, "RPBE": 3.3}}}, {"defect": "Nb as an interstitial, or on a site beside an interstitial Ir atom", "searched": {"PET-MAD": {"starts": 311, "forms": 113, "paths": 334}, "r²SCAN": {"forms": 18, "paths": 12, "further_tops_looked_at": 53}}, "forms": [{"form": "A", "Nb": {"height_A": 1.25, "neighbours_A": {"O": [1.93, 1.94, 1.99, 2.3], "Ir": [2.39]}, "next_atom_beyond_those_A": 2.81, "Voronoi_volume_A3": 11.8, "from_the_nearest_Ir_site_A": 2.4, "Bader_charge_e": 2.29}, "host_atoms_well_off_their_sites": 2, "over_the_lowest_form_eV": {"r²SCAN": 0.0}}, {"form": "B", "Nb": {"height_A": 1.09, "neighbours_A": {"O": [1.94, 2.1, 2.14, 2.28, 2.31], "Ir": [2.32]}, "next_atom_beyond_those_A": 2.77, "Voronoi_volume_A3": 10.9, "from_the_nearest_Ir_site_A": 2.16, "Bader_charge_e": 2.24}, "host_atoms_well_off_their_sites": 3, "over_the_lowest_form_eV": {"r²SCAN": 1.44}}], "lowest_form_over_the_lowest_state_of_Nb_here_eV": {"r²SCAN": 0.0, "PBEsol": 0.11, "RPBE": 0.31}, "main_hops": [{"hop": 1, "between_forms": ["one that isn't listed", "one that isn't listed"], "atoms_that_move_A": [["Nb", 3.23], ["O", 1.19], ["O", 1.06]], "Nb_at_the_top": {"height_A": 1.11, "neighbours_A": {"O": [1.84, 1.93, 2.04]}, "next_atom_beyond_those_A": 2.35, "Voronoi_volume_A3": 12.6, "Bader_charge_e": 2.29}, "top_over_the_lowest_form_eV": {"r²SCAN": 2.42}}, {"hop": 2, "between_forms": ["A", "B"], "atoms_that_move_A": [["Nb", 3.13], ["O", 1.01], ["O", 1.0], ["O", 0.85]], "Nb_at_the_top": {"height_A": 1.0, "neighbours_A": {"O": [1.98, 2.0, 2.15]}, "next_atom_beyond_those_A": 2.47, "Voronoi_volume_A3": 11.8, "Bader_charge_e": 2.07}, "top_over_its_two_ends_eV": {"r²SCAN": [2.5, 1.07]}, "top_over_the_lowest_form_eV": {"r²SCAN": 2.5}}], "lowest_route_along_[-101]": {"highest_hop": 2, "migration_barrier_eV": {"r²SCAN": 2.5, "PBEsol": 2.29, "RPBE": 2.17}}, "lowest_route_along_[1-21]": {"highest_hop": 2, "migration_barrier_eV": {"r²SCAN": 2.5, "PBEsol": 2.29, "RPBE": 2.17}}}], "result": {"in the perfect crystal": {"carried_in_r²SCAN_by": "Nb in place of Ir, with one Ir vacancy", "activation_energy_eV": {"r²SCAN": 4.36, "PBEsol": 4.72, "RPBE": 4.1}}, "along [-101]": {"carried_in_r²SCAN_by": "Nb as an interstitial, or on a site beside an interstitial Ir atom", "activation_energy_eV": {"r²SCAN": 2.5, "PBEsol": 2.39, "RPBE": 2.48}}, "along [1-21]": {"carried_in_r²SCAN_by": "Nb as an interstitial, or on a site beside an interstitial Ir atom", "activation_energy_eV": {"r²SCAN": 2.5, "PBEsol": 2.39, "RPBE": 2.48}}, "segregation_energy_eV_negative_if_bound": {"r²SCAN": -2.39, "PBEsol": -2.01, "RPBE": -2.05}, "easiest_top_over_the_lowest_state_in_the_perfect_crystal_eV": {"r²SCAN": 0.11, "PBEsol": 0.38, "RPBE": 0.43}, "easiest_direction_less_the_perfect_crystal_eV": {"r²SCAN": -1.85, "PBEsol": -2.33, "RPBE": -1.62}, "agreement": "The methods agree on the sign. In r²SCAN, PBEsol and RPBE the activation energy is lower along the interface. They span 0.71 eV, or 30% of the largest.", "with_the_segregation_energy_counted": {"about": "That difference plus the segregation energy is the change in the activation energy of the flux of Nb, while it's dilute and in equilibrium with the perfect crystal. A strongly bound one soon fills its sites, and then gains less.", "easiest_direction_less_the_perfect_crystal_eV": {"r²SCAN": -4.24, "PBEsol": -4.34, "RPBE": -3.67}, "agreement": "The methods agree on the sign. In r²SCAN, PBEsol and RPBE that flux has a lower activation energy along the interface. They span 0.67 eV, or 15% of the largest."}, "log10_rates": {"about": "The common logarithm of (kT/h) exp(−E/kT), per second, with that activation energy as E. The prefactor is assumed, and entropies and correlation are left out, so it may be off by a few powers of ten.", "at_100_C": {"easiest direction": {"r²SCAN": -20.9, "PBEsol": -19.4, "RPBE": -20.6, "spread": 1.5}, "perfect crystal": {"r²SCAN": -46.0, "PBEsol": -50.9, "RPBE": -42.5, "spread": 8.4}}, "at_400_C": {"easiest direction": {"r²SCAN": -5.6, "PBEsol": -4.7, "RPBE": -5.4, "spread": 0.9}, "perfect crystal": {"r²SCAN": -19.5, "PBEsol": -22.2, "RPBE": -17.5, "spread": 4.7}}}}, "structures": {"of": "Nb as an interstitial, or on a site beside an interstitial Ir atom, at the interface, relaxed in r²SCAN", "cell_A": [[9.5154, 2.3545, 0.0], [-6.7967, 7.0634, 0.0], [0.8996, 0.0481, 23.8872]], "interface_at_z_A": 11.94, "symbols": "Si Si Si Si O O O O O O O O Ir Ir Ir Ir Ir Ir Ir Ir Ir Ir Ir Ir Ir O O O O O O O O Si Si Si Si O O O O O O O O Si Si Si Si O O O O O O O O Si Si Si Si O O O O O O O O Si Si Si Si O O O O O O O O Ir Ir Ir Ir Ir Ir Ir Ir Ir Ir Ir Ir Ir Ir Ir Ir Ir Ir Ir Ir Ir Ir Ir Ir Ir Ir Ir Ir Ir Ir Ir Ir Ir Ir Ir Ir Ir Ir Ir Ir Ir Ir Ir Ir Ir Ir Ir Ir Ir Ir Ir Ir Ir Ir Ir Ir Ir Ir Ir Ir Ir Ir Ir Ir Ir Nb", "lowest_form_A": [[6.92, 3.02, 21.11], [3.66, 5.94, 20.97], [1.98, 1.24, 21.06], [-1.11, 5.53, 21.12], [6.95, 1.86, 22.28], [3.87, 4.54, 21.79], [-5.1, 6.9, 21.82], [-1.07, 4.18, 21.99], [-1.36, 6.79, 22.16], [1.69, 2.42, 22.22], [2.85, 6.95, 21.95], [6.92, 4.42, 21.89], [-5.23, 6.78, 23.82], [-0.68, 2.0, 0.01], [-2.09, 4.31, 0.05], [-2.53, 6.75, 23.87], [1.99, 2.03, 0.01], [0.62, 4.4, 0.06], [-0.79, 6.67, 0.04], [4.71, 2.02, 0.02], [4.2, 4.46, 23.78], [2.86, 6.81, 23.87], [7.37, 2.01, 0.01], [6.94, 4.45, 23.86], [4.71, 6.74, 0.04], [-2.08, 7.61, 13.04], [1.8, 5.12, 13.17], [-0.72, 0.36, 12.92], [6.07, 5.27, 12.78], [0.64, 7.5, 13.03], [3.37, 2.8, 13.22], [4.86, 7.64, 12.74], [-0.33, 2.87, 13.91], [0.99, 6.32, 14.02], [4.5, 1.82, 13.96], [5.56, 6.52, 13.73], [-0.34, 1.25, 14.15], [5.79, 2.72, 14.39], [2.02, 6.74, 15.17], [1.34, 1.25, 14.38], [-2.8, 4.93, 14.56], [-0.22, 5.48, 14.66], [3.78, 1.36, 15.34], [4.49, 5.9, 14.77], [8.32, 3.08, 15.39], [6.74, 2.81, 15.7], [3.29, 5.97, 15.84], [2.25, 1.07, 15.75], [-1.52, 5.09, 15.54], [6.62, 1.4, 16.45], [2.89, 4.46, 16.28], [-4.83, 6.66, 16.26], [-1.38, 3.69, 16.34], [-1.63, 6.25, 16.67], [1.77, 2.17, 16.82], [3.67, 6.82, 17.14], [6.36, 4.06, 16.66], [-0.72, 7.33, 17.45], [2.42, 3.5, 17.51], [4.02, 8.33, 17.57], [7.31, 5.15, 17.4], [-1.67, 7.97, 18.57], [1.26, 4.21, 18.38], [2.74, 9.16, 18.05], [6.33, 6.06, 18.28], [0.63, 6.69, 18.09], [3.67, 3.09, 18.43], [-4.42, 5.98, 18.75], [-1.11, 2.1, 18.34], [1.25, 5.64, 19.15], [4.46, 2.09, 19.43], [-3.54, 4.8, 19.41], [9.18, 3.28, 19.11], [5.64, 2.91, 20.15], [2.78, 5.88, 19.6], [1.0, 1.5, 19.8], [-2.2, 5.48, 19.96], [0.34, 5.69, 20.46], [3.48, 1.43, 20.52], [5.14, 6.48, 20.6], [8.23, 2.67, 20.24], [-4.8, 5.97, 2.13], [0.64, 1.24, 2.19], [-0.73, 3.59, 2.19], [-2.1, 5.94, 2.21], [3.34, 1.26, 2.13], [2.01, 3.62, 2.18], [0.63, 5.98, 2.12], [-0.73, 8.31, 2.22], [4.7, 3.61, 2.12], [3.34, 5.96, 2.15], [1.99, 8.32, 2.11], [7.43, 3.61, 2.11], [6.05, 5.94, 2.17], [-3.45, 5.18, 4.38], [-4.81, 7.52, 4.36], [0.64, 2.81, 4.39], [-0.72, 5.16, 4.37], [-2.08, 7.53, 4.4], [3.36, 2.82, 4.36], [2.0, 5.18, 4.37], [0.64, 7.52, 4.37], [6.08, 2.81, 4.38], [4.71, 5.16, 4.38], [3.35, 7.52, 4.39], [8.79, 2.82, 4.36], [-2.09, 2.81, 4.35], [-2.08, 4.39, 6.58], [-3.43, 6.75, 6.61], [2.0, 2.04, 6.6], [0.64, 4.39, 6.6], [-0.7, 6.76, 6.6], [4.72, 2.04, 6.61], [3.37, 4.39, 6.62], [2.0, 6.74, 6.6], [7.44, 2.04, 6.6], [6.08, 4.39, 6.58], [4.72, 6.74, 6.6], [-6.16, 6.73, 6.58], [-0.72, 2.04, 6.6], [-0.73, 3.6, 8.8], [-2.07, 5.97, 8.82], [3.38, 1.26, 8.8], [2.01, 3.61, 8.8], [0.65, 5.97, 8.81], [-0.7, 8.3, 8.84], [4.72, 3.61, 8.8], [3.37, 5.94, 8.87], [2.01, 8.3, 8.87], [7.46, 3.61, 8.8], [6.09, 5.98, 8.76], [-4.8, 5.98, 8.76], [0.64, 1.25, 8.77], [-0.74, 5.16, 10.93], [-2.05, 7.54, 11.03], [3.43, 2.84, 11.02], [2.03, 5.21, 11.02], [0.65, 7.53, 11.02], [6.1, 2.83, 10.92], [4.8, 5.17, 10.98], [3.43, 7.55, 11.0], [8.82, 2.85, 10.96], [-2.09, 2.88, 11.01], [-3.45, 5.26, 10.94], [2.01, 0.5, 10.9], [0.62, 2.81, 10.98], [1.43, 3.22, 13.19]], "top_of_the_easiest_route_A": [[6.92, 3.02, 21.11], [3.66, 5.94, 20.97], [1.98, 1.24, 21.06], [-1.11, 5.53, 21.12], [6.95, 1.86, 22.28], [3.87, 4.54, 21.79], [-5.1, 6.9, 21.82], [-1.07, 4.18, 21.99], [-1.36, 6.79, 22.16], [1.69, 2.42, 22.22], [2.85, 6.95, 21.95], [6.92, 4.42, 21.89], [-5.23, 6.78, 23.82], [-0.68, 2.0, 0.01], [-2.09, 4.31, 0.05], [-2.53, 6.75, 23.87], [1.99, 2.03, 0.01], [0.62, 4.4, 0.06], [-0.79, 6.67, 0.04], [4.71, 2.02, 0.02], [4.2, 4.46, 23.78], [2.86, 6.81, 23.87], [7.37, 2.01, 0.01], [6.94, 4.45, 23.86], [4.71, 6.74, 0.04], [-2.42, 7.77, 13.08], [1.91, 4.99, 12.92], [-0.76, 0.17, 12.97], [6.86, 5.33, 13.12], [0.5, 7.28, 13.0], [3.76, 3.12, 13.16], [5.06, 7.3, 12.71], [0.3, 2.57, 13.3], [1.13, 6.06, 13.84], [4.68, 2.0, 13.99], [5.91, 6.45, 13.82], [-0.24, 1.18, 14.04], [6.04, 2.69, 14.44], [2.21, 6.62, 14.92], [1.36, 0.82, 14.58], [-2.69, 5.16, 14.66], [-0.02, 5.23, 14.63], [3.75, 1.67, 15.31], [4.79, 5.85, 14.84], [8.4, 3.47, 15.37], [6.9, 3.0, 15.77], [3.47, 6.02, 15.75], [2.34, 1.15, 15.9], [-1.34, 5.2, 15.54], [6.9, 1.66, 16.63], [3.08, 4.58, 16.38], [-4.38, 6.85, 16.69], [-1.33, 3.86, 16.45], [-1.32, 6.5, 16.49], [1.72, 2.36, 16.74], [3.7, 7.07, 16.96], [6.39, 4.23, 16.68], [-0.54, 7.51, 17.46], [2.45, 3.61, 17.5], [4.07, 8.45, 17.66], [7.31, 5.32, 17.46], [-1.63, 8.02, 18.52], [1.26, 4.31, 18.34], [2.78, 9.37, 17.95], [6.26, 6.21, 18.28], [0.75, 6.85, 18.17], [3.62, 3.07, 18.46], [-4.65, 5.94, 19.03], [-1.16, 2.24, 18.45], [1.28, 5.7, 19.16], [4.46, 2.09, 19.43], [-3.59, 4.82, 19.52], [9.16, 3.38, 19.1], [5.62, 2.91, 20.17], [2.83, 5.91, 19.58], [0.98, 1.56, 19.83], [-2.23, 5.52, 19.98], [0.34, 5.7, 20.45], [3.48, 1.4, 20.5], [5.19, 6.4, 20.71], [8.21, 2.68, 20.2], [-4.82, 5.97, 2.13], [0.63, 1.24, 2.19], [-0.74, 3.6, 2.19], [-2.11, 5.94, 2.2], [3.33, 1.26, 2.13], [2.0, 3.62, 2.18], [0.62, 5.98, 2.12], [-0.74, 8.32, 2.22], [4.68, 3.62, 2.12], [3.33, 5.96, 2.15], [1.99, 8.33, 2.11], [7.42, 3.62, 2.11], [6.04, 5.94, 2.16], [-3.46, 5.19, 4.37], [-4.83, 7.52, 4.36], [0.62, 2.82, 4.39], [-0.74, 5.17, 4.36], [-2.1, 7.53, 4.38], [3.33, 2.82, 4.36], [1.98, 5.18, 4.37], [0.62, 7.53, 4.36], [6.05, 2.82, 4.38], [4.69, 5.17, 4.38], [3.33, 7.53, 4.39], [8.77, 2.82, 4.36], [-2.1, 2.82, 4.36], [-2.1, 4.4, 6.58], [-3.46, 6.76, 6.6], [1.97, 2.05, 6.61], [0.61, 4.4, 6.6], [-0.73, 6.76, 6.57], [4.7, 2.05, 6.59], [3.32, 4.39, 6.6], [1.97, 6.75, 6.6], [7.42, 2.05, 6.6], [6.06, 4.4, 6.56], [4.7, 6.74, 6.56], [-6.19, 6.76, 6.59], [-0.74, 2.05, 6.61], [-0.77, 3.61, 8.82], [-2.12, 5.99, 8.82], [3.34, 1.28, 8.77], [1.95, 3.61, 8.83], [0.59, 5.97, 8.81], [-0.74, 8.31, 8.83], [4.72, 3.64, 8.72], [3.3, 5.97, 8.8], [1.96, 8.32, 8.85], [7.43, 3.64, 8.82], [6.06, 6.0, 8.77], [-4.84, 5.97, 8.74], [0.59, 1.27, 8.81], [-0.8, 5.18, 10.93], [-2.11, 7.57, 11.02], [3.41, 2.92, 10.96], [1.96, 5.19, 10.96], [0.59, 7.51, 11.02], [6.04, 2.86, 10.91], [4.69, 5.18, 10.88], [3.36, 7.57, 10.94], [8.73, 2.8, 10.99], [-2.19, 2.86, 11.09], [-3.5, 5.24, 10.93], [1.96, 0.49, 10.96], [0.5, 2.84, 11.1], [2.17, 1.95, 12.94]]}, "notes_on_the_results": {"doubts": ["For Nb in place of Ir, with one Ir vacancy, at the interface: at its highest point in either direction the two sides have sheared by 0.4 Å, which one defect couldn't do to a wide interface, so that barrier may depend on the cell's width."]}, "run_times": ["search for forms and paths on the learned potential PET-MAD, 42 runs (107 to 147 atoms): 2 to 2,436 s each on 8 vCPUs (AMD EPYC, AMD EPYC 9755, Intel Xeon).", "search for forms and paths on the learned potential PET-MAD, 3 runs (145 to 147 atoms): 78 to 9,378 s each on 16 vCPUs (AMD EPYC, AMD EPYC 9755, Intel Xeon).", "force constants on the learned potential PET-MAD, from which DFT's optimiser starts, 25 runs (145 to 147 atoms): 44 to 357 s each on 8 vCPUs (AMD EPYC, AMD EPYC 9755, Intel Xeon).", "r²SCAN relaxations of forms, paths and saddles in the DFT code, 43 runs (145 to 147 atoms): 13 to 496 s each on one H100.", "r²SCAN single point, with a search for lower electronic states, in the DFT code, 19 runs (107 to 147 atoms): 43 to 68 s each on one H100.", "PBEsol stresses of the perfect crystal, for its lattice, in the DFT code (1 atoms): 5 s on 16 vCPUs (AMD EPYC).", "PBEsol single point, with a search for lower electronic states, in the DFT code, 9 runs (107 to 147 atoms): 23 to 34 s each on one H100.", "RPBE stresses of the perfect crystal, for its lattice, in the DFT code (1 atoms): 5 s on 16 vCPUs (AMD EPYC).", "RPBE single point, with a search for lower electronic states, in the DFT code, 9 runs (107 to 147 atoms): 24 to 36 s each on one H100.", "r²SCAN single point, with a search for lower electronic states, in the DFT code, 2 runs (108 to 146 atoms): 48 to 49 s each on one H200.", "PBEsol single point, with a search for lower electronic states, in the DFT code, 2 runs (108 to 146 atoms): 22 s each on one H200.", "RPBE single point, with a search for lower electronic states, in the DFT code, 2 runs (108 to 146 atoms): 22 to 29 s each on one H200.", "r²SCAN relaxations of forms, paths and saddles in the DFT code, 6 runs (107 to 108 atoms): 381 to 1,267 s each on 8 vCPUs (AMD EPYC 9755)."]}